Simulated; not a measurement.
{"material": "amorphous SiO₂/largely crystalline HfO₂ with an oxide layer of 75% Ca and 25% Sn", "family": "dipole layers between amorphous silica and largely crystalline hafnia", "design": {"dopant": "Sn", "codopant": "Ca", "share": 75}, "added_cations_1e14_per_cm2": {"Ca": 5.44, "Sn": 1.81}, "method": "Learned potentials made this structure. NEP89 quenched the two films, and PET-MAD relaxed them, and then, with every mass set to 25 u, melted the middle of the stack at 5000 K, held it at 3200 K for 4.5 ps, cooled it to 1400 K in 9 ps and then to 100 K, and relaxed it. r²SCAN at 500 eV (PAW, Γ point, dipole correction) then relaxed it for up to 12 steps, towards 0.12 eV/Å. Atoms tagged 0 stayed where the potentials put them, and those tagged 2 moved as one body. The undoped stacks' and crystalline oxides' values were calculated beforehand in the DFT code, with the same PAW files. A threshold shift is the vacuum step of a blank, which is the same stack with a layer of HfO₂, less this stack's.", "check_against_measurements": "This method missed its check: for six elements, differences between mean shifts were 0.32 V off, where 0.25 was allowed and predicting no change gives 0.44. That supports a large change's direction, and not its size. The other quantities are unchecked. No measured shift was compared for Ca. No measured shift was compared for Sn.", "limits": "There is no silicon channel, gate metal or fixed charge, and the layer was put at the interface by hand. The potentials have no explicit long-range electrostatics. PET-MAD's energies favour large dipoles more than r²SCAN's do, so it probably exaggerates differences between layers. The slab's free faces can set its gap. The melt's height is fixed by an assumed volume for each oxide, which the added thickness mostly repeats.", "note": "This is one small glass. Its step scatters from glass to glass by 0.6 to 1.2 V, depending on the layer, so only the mean of many is a prediction. A state's shares are as the DFT code divides it among the atoms, and another division would give other shares.", "zero_of_the_shifts": "The blank only adds HfO₂ to HfO₂, which should shift nothing, yet its vacuum step lies 0.26 ± 0.05 V from that of the stack with no layer, for an unknown cause. So the zero of these shifts is unsure by about that much, and those from the blank were mostly more negative than the measured ones.", "threshold_shift_of_all_cells_V": {"mean": -0.666, "standard_error": 0.08, "cells": 123, "mean_from_the_stack_with_no_layer": -0.394}, "r2SCAN": {"vacuum_step_hafnia_less_silica_eV": -0.018, "slab_gap_eV": 2.668, "highest_filled_state_shares": {"Si": 0.0, "O": 0.96, "Hf": 0.04, "Ca": 0.0, "Sn": 0.0}, "lowest_empty_state_shares": {"Si": 0.04, "O": 0.55, "Hf": 0.01, "Ca": 0.01, "Sn": 0.38}, "threshold_shift_V": -2.004, "largest_force_left_eV_per_angstrom": 0.109, "dopants": {"Ca": {"effective_coordination_number": 4.55, "oxygen_bond_angstrom": 2.334, "share_of_its_oxygens_on_Si": 0.57, "share_of_its_oxygens_on_Hf": 0.43}, "Sn": {"effective_coordination_number": 4.69, "oxygen_bond_angstrom": 2.016, "share_of_its_oxygens_on_Si": 0.4, "share_of_its_oxygens_on_Hf": 0.7}}, "Si_O_Si_bridges": 42, "oxygens_on_one_Si": 12, "O_O_bonds": 0}, "structure_from_the_learned_potentials": {"cell_angstrom": [10.5, 10.5, 29.0], "elements": "Si O Si O Si O Si Si O O O Si O Si O O O Si O O O O Si O Si O O O O Si O O O O O O Si Si Si Si Si O O O O O Si O O O O O O O O O Si O O O Si Si O O O Si O Si O O Si Si O O Hf Hf O O Hf O Hf O O O O Hf Hf O Hf O Hf O O Hf O O O O O Hf O Hf O O O O Hf O O O O Hf O O Hf O O Hf Hf O O Hf O Hf Hf O Hf O O O Hf O O O Hf O O O O O O Hf Hf O O O O O Ca Sn O Ca Ca O O O O Sn Ca Ca Ca O", "tags": "010100001111110111111101100110010010111010000111100000100001010011010010121221122121122112221112211121211111221211112211122212121221221222121222111111111111111111", "positions_angstrom": [[3.743, 9.258, 7.381], [1.717, 2.643, 17.856], [0.996, 9.025, 6.54], [3.352, 1.964, 10.842], [5.669, 6.847, 7.547], [3.729, 0.395, 7.594], [1.188, 6.043, 6.22], [9.689, 3.949, 5.989], [7.434, 9.74, 12.364], [1.816, 4.68, 12.496], [10.19, 1.493, 16.378], [8.725, 1.03, 9.38], [1.264, 7.869, 10.439], [0.473, 4.878, 11.704], [6.398, 7.084, 8.972], [3.454, 9.052, 14.702], [10.099, 4.352, 15.936], [5.084, 8.806, 14.772], [0.312, 4.706, 10.074], [9.036, 2.067, 10.563], [4.231, 3.226, 17.803], [7.478, 1.791, 15.432], [3.985, 4.706, 6.342], [5.917, 2.76, 11.251], [2.264, 9.497, 13.664], [5.349, 4.508, 5.416], [6.988, 3.467, 7.249], [9.908, 3.796, 12.36], [2.856, 10.466, 12.476], [10.188, 5.199, 8.654], [9.614, 4.097, 7.616], [0.904, 1.708, 11.854], [8.946, 6.193, 8.939], [3.477, 3.138, 6.58], [9.066, 1.467, 13.136], [4.702, 2.614, 8.662], [3.61, 3.672, 16.316], [8.437, 9.215, 11.283], [4.538, 2.877, 10.25], [4.295, 1.884, 7.277], [5.883, 4.453, 11.462], [2.595, 9.152, 6.232], [4.532, 5.652, 7.592], [8.241, 4.316, 5.283], [0.747, 9.041, 8.15], [4.502, 4.5, 10.555], [0.574, 7.82, 11.892], [8.761, 10.013, 9.935], [10.325, 6.385, 12.099], [8.18, 1.117, 6.245], [0.695, 7.567, 5.873], [9.844, 1.242, 8.254], [0.072, 10.287, 6.051], [0.232, 5.026, 5.402], [1.782, 10.449, 10.096], [2.716, 5.594, 5.816], [6.854, 4.629, 6.098], [5.634, 1.477, 6.465], [7.288, 1.22, 8.656], [5.809, 4.828, 13.012], [9.772, 1.103, 6.603], [9.829, 2.205, 11.976], [5.046, 8.304, 7.044], [3.22, 8.6, 8.774], [7.994, 7.665, 10.918], [7.628, 6.508, 9.84], [6.85, 6.189, 6.608], [1.764, 8.992, 9.393], [0.929, 5.877, 7.831], [10.278, 2.436, 5.805], [2.212, 0.913, 11.318], [7.044, 1.832, 7.16], [9.447, 1.283, 20.069], [3.058, 3.021, 21.704], [7.814, 7.705, 16.504], [1.81, 6.513, 23.29], [5.913, 4.767, 23.714], [6.714, 6.499, 17.986], [2.97, 10.063, 19.576], [0.663, 4.764, 23.717], [1.81, 3.015, 23.29], [1.689, 1.201, 19.878], [8.308, 3.014, 21.704], [9.39, 4.903, 20.027], [1.756, 8.275, 19.859], [9.722, 8.263, 22.186], [7.06, 3.015, 23.291], [4.249, 4.656, 20.024], [2.953, 2.852, 19.575], [0.666, 8.264, 23.711], [4.472, 8.267, 22.186], [5.587, 10.017, 21.901], [7.196, 3.566, 17.663], [5.56, 4.826, 18.384], [7.107, 1.26, 19.134], [0.665, 1.265, 23.713], [8.307, 6.518, 21.704], [5.726, 10.252, 14.866], [7.485, 6.161, 15.125], [5.383, 8.225, 18.374], [3.106, 4.768, 23.662], [8.137, 6.501, 19.619], [0.336, 6.512, 21.901], [6.899, 8.292, 19.831], [9.523, 9.97, 18.196], [7.021, 9.331, 17.557], [8.023, 10.029, 19.539], [9.51, 8.174, 20.086], [0.338, 3.015, 21.9], [3.056, 10.014, 21.703], [9.188, 7.083, 17.818], [9.723, 4.763, 22.187], [2.296, 4.633, 16.279], [6.874, 4.755, 19.895], [0.225, 1.207, 18.408], [8.816, 8.503, 15.071], [8.357, 1.269, 23.662], [1.809, 10.014, 23.288], [0.293, 8.324, 18.499], [9.699, 3.12, 18.265], [4.202, 1.258, 20.045], [9.723, 1.266, 22.186], [5.914, 1.265, 23.716], [7.058, 6.516, 23.289], [8.135, 3.089, 19.584], [3.107, 8.265, 23.661], [2.738, 6.432, 19.592], [3.106, 1.267, 23.656], [3.355, 2.438, 15.339], [8.354, 4.766, 23.659], [4.472, 4.766, 22.187], [1.769, 4.607, 19.54], [8.358, 8.266, 23.662], [8.306, 10.017, 21.705], [0.782, 4.543, 17.693], [5.586, 3.016, 21.902], [3.057, 6.516, 21.704], [5.915, 8.268, 23.713], [4.256, 9.923, 17.898], [0.334, 10.014, 21.9], [9.877, 8.916, 12.074], [4.474, 1.265, 22.185], [7.06, 10.016, 23.291], [5.586, 6.517, 21.899], [1.262, 10.319, 14.573], [5.491, 7.685, 13.603], [5.452, 7.813, 16.065], [1.26, 6.549, 18.034], [6.763, 1.156, 13.344], [8.736, 2.966, 16.357], [4.227, 8.335, 20.052], [1.292, 3.6, 14.39], [8.216, 7.304, 13.323], [1.521, 10.007, 17.944], [4.904, 4.685, 15.964], [4.201, 6.474, 18.212], [7.126, 5.235, 10.742], [5.607, 5.961, 14.658], [2.716, 0.397, 16.214], [6.073, 0.932, 17.071], [9.551, 0.064, 14.81], [1.669, 8.131, 13.021]]}, "structure_after_r2SCAN": {"cell_angstrom": [10.5, 10.5, 29.0], "elements": "Si O Si O Si O Si Si O O O Si O Si O O O Si O O O O Si O Si O O O O Si O O O O O O Si Si Si Si Si O O O O O Si O O O O O O O O O Si O O O Si Si O O O Si O Si O O Si Si O O Hf Hf O O Hf O Hf O O O O Hf Hf O Hf O Hf O O Hf O O O O O Hf O Hf O O O O Hf O O O O Hf O O Hf O O Hf Hf O O Hf O Hf Hf O Hf O O O Hf O O O Hf O O O O O O Hf Hf O O O O O Ca Sn O Ca Ca O O O O Sn Ca Ca Ca O", "tags": "010100001111110111111101100110010010111010000111100000100001010011010010121221122121122112221112211121211111221211112211122212121221221222121222111111111111111111", "positions_angstrom": [[3.743, 9.258, 7.381], [1.75, 2.543, 17.764], [0.996, 9.025, 6.54], [3.334, 1.933, 10.81], [5.669, 6.847, 7.547], [3.729, 0.395, 7.594], [1.188, 6.043, 6.22], [9.689, 3.949, 5.989], [7.459, 9.748, 12.318], [1.796, 4.564, 12.471], [10.237, 1.44, 16.282], [8.72, 0.975, 9.372], [1.273, 7.812, 10.399], [0.464, 4.814, 11.688], [6.398, 7.084, 8.972], [3.494, 8.978, 14.613], [10.125, 4.267, 15.852], [5.122, 8.74, 14.688], [0.312, 4.67, 10.052], [9.014, 1.984, 10.578], [4.263, 3.129, 17.7], [7.503, 1.701, 15.403], [3.985, 4.706, 6.342], [5.912, 2.727, 11.215], [2.285, 9.436, 13.619], [5.349, 4.508, 5.416], [6.988, 3.467, 7.249], [9.853, 3.762, 12.304], [2.863, 10.429, 12.441], [10.188, 5.199, 8.654], [9.614, 4.097, 7.616], [0.9, 1.687, 11.841], [8.946, 6.193, 8.939], [3.477, 3.138, 6.58], [9.095, 1.431, 13.16], [4.702, 2.614, 8.662], [3.643, 3.588, 16.224], [8.446, 9.17, 11.258], [4.523, 2.857, 10.251], [4.295, 1.884, 7.277], [5.884, 4.415, 11.437], [2.595, 9.152, 6.232], [4.532, 5.652, 7.592], [8.241, 4.316, 5.283], [0.747, 9.041, 8.15], [4.483, 4.475, 10.562], [0.588, 7.765, 11.855], [8.744, 9.942, 9.878], [10.344, 6.332, 12.068], [8.18, 1.117, 6.245], [0.695, 7.567, 5.873], [9.844, 1.242, 8.254], [0.072, 10.287, 6.051], [0.232, 5.026, 5.402], [1.753, 10.422, 10.095], [2.716, 5.594, 5.816], [6.854, 4.629, 6.098], [5.634, 1.477, 6.465], [7.288, 1.22, 8.656], [5.854, 4.781, 12.984], [9.772, 1.103, 6.603], [9.82, 2.16, 11.976], [5.046, 8.304, 7.044], [3.22, 8.6, 8.774], [7.98, 7.617, 10.929], [7.621, 6.482, 9.834], [6.85, 6.189, 6.608], [1.761, 8.97, 9.394], [0.929, 5.877, 7.831], [10.278, 2.436, 5.805], [2.204, 0.886, 11.31], [7.044, 1.832, 7.16], [9.481, 1.181, 19.973], [3.087, 2.923, 21.611], [7.865, 7.596, 16.448], [1.838, 6.414, 23.197], [5.941, 4.669, 23.621], [6.743, 6.399, 17.895], [2.999, 9.966, 19.491], [0.691, 4.665, 23.624], [1.838, 2.917, 23.197], [1.713, 1.102, 19.788], [8.336, 2.916, 21.611], [9.432, 4.811, 19.916], [1.778, 8.182, 19.781], [9.75, 8.165, 22.093], [7.088, 2.917, 23.198], [4.277, 4.554, 19.928], [2.983, 2.752, 19.488], [0.694, 8.165, 23.618], [4.5, 8.169, 22.093], [5.615, 9.918, 21.808], [7.221, 3.469, 17.588], [5.594, 4.727, 18.307], [7.15, 1.149, 19.052], [0.693, 1.167, 23.62], [8.335, 6.42, 21.611], [5.758, 10.183, 14.809], [7.5, 6.05, 15.079], [5.404, 8.123, 18.292], [3.134, 4.67, 23.569], [8.164, 6.393, 19.538], [0.364, 6.413, 21.808], [6.921, 8.188, 19.748], [9.556, 9.873, 18.073], [7.061, 9.221, 17.473], [8.066, 9.908, 19.451], [9.534, 8.096, 19.987], [0.366, 2.917, 21.807], [3.085, 9.916, 21.61], [9.232, 6.97, 17.741], [9.751, 4.665, 22.094], [2.321, 4.537, 16.207], [6.906, 4.656, 19.815], [0.252, 1.108, 18.322], [8.858, 8.381, 14.993], [8.385, 1.17, 23.569], [1.837, 9.915, 23.194], [0.336, 8.224, 18.417], [9.721, 3.018, 18.183], [4.23, 1.161, 19.937], [9.751, 1.168, 22.093], [5.943, 1.167, 23.623], [7.087, 6.418, 23.196], [8.16, 2.982, 19.505], [3.135, 8.167, 23.568], [2.771, 6.34, 19.505], [3.135, 1.169, 23.562], [3.378, 2.365, 15.231], [8.382, 4.668, 23.566], [4.5, 4.668, 22.094], [1.803, 4.507, 19.443], [8.386, 8.168, 23.569], [8.335, 9.919, 21.612], [0.809, 4.457, 17.629], [5.614, 2.918, 21.809], [3.086, 6.418, 21.611], [5.944, 8.17, 23.62], [4.289, 9.822, 17.809], [0.362, 9.916, 21.807], [9.899, 8.867, 12.012], [4.503, 1.167, 22.092], [7.089, 9.918, 23.198], [5.614, 6.419, 21.806], [1.284, 10.25, 14.529], [5.553, 7.63, 13.52], [5.462, 7.722, 15.973], [1.303, 6.457, 17.952], [6.773, 1.12, 13.34], [8.763, 2.892, 16.288], [4.247, 8.229, 19.955], [1.304, 3.448, 14.377], [8.256, 7.172, 13.285], [1.555, 9.91, 17.858], [4.933, 4.598, 15.873], [4.231, 6.376, 18.122], [7.115, 5.184, 10.684], [5.614, 5.927, 14.62], [2.735, 0.341, 16.171], [6.103, 0.835, 17.031], [9.559, -0.035, 14.799], [1.691, 8.072, 12.971]]}, "run_times": ["melt and quench of 2 cells with the learned potential PET-MAD, 64 runs (162 atoms): 1,901 to 6,134 s each on 4 vCPUs (AMD EPYC, Intel Xeon).", "r²SCAN relaxation, 128 runs (162 atoms): 123 to 1,045 s each on 16 vCPUs (AMD EPYC, Intel Xeon).", "HSE06 single point, 4 runs (162 atoms): 644 to 1,051 s each on 16 vCPUs (Intel Xeon)."]}